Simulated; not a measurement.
{"material": "amorphous SiO₂/largely crystalline HfO₂ with an oxide layer of 75% Cs and 25% Ga", "family": "dipole layers between amorphous silica and largely crystalline hafnia", "design": {"dopant": "Ga", "codopant": "Cs", "share": 75}, "added_cations_1e14_per_cm2": {"Cs": 5.44, "Ga": 1.81}, "method": "Learned potentials made this structure. NEP89 quenched the two films, and PET-MAD relaxed them, and then, with every mass set to 25 u, melted the middle of the stack at 5000 K, held it at 3200 K for 4.5 ps, cooled it to 1400 K in 9 ps and then to 100 K, and relaxed it. r²SCAN at 500 eV (PAW, Γ point, dipole correction) then relaxed it for up to 12 steps, towards 0.12 eV/Å. Atoms tagged 0 stayed where the potentials put them, and those tagged 2 moved as one body. The undoped stacks' and crystalline oxides' values were calculated beforehand in the DFT code, with the same PAW files. A threshold shift is the vacuum step of a blank, which is the same stack with a layer of HfO₂, less this stack's.", "check_against_measurements": "This method missed its check: for six elements, differences between mean shifts were 0.32 V off, where 0.25 was allowed and predicting no change gives 0.44. That supports a large change's direction, and not its size. The other quantities are unchecked. No measured shift was compared for Cs. No measured shift was compared for Ga.", "limits": "There is no silicon channel, gate metal or fixed charge, and the layer was put at the interface by hand. The potentials have no explicit long-range electrostatics. PET-MAD's energies favour large dipoles more than r²SCAN's do, so it probably exaggerates differences between layers. The slab's free faces can set its gap. The melt's height is fixed by an assumed volume for each oxide, which the added thickness mostly repeats.", "note": "This is one small glass. Its step scatters from glass to glass by 0.6 to 1.2 V, depending on the layer, so only the mean of many is a prediction. A state's shares are as the DFT code divides it among the atoms, and another division would give other shares.", "zero_of_the_shifts": "The blank only adds HfO₂ to HfO₂, which should shift nothing, yet its vacuum step lies 0.26 ± 0.05 V from that of the stack with no layer, for an unknown cause. So the zero of these shifts is unsure by about that much, and those from the blank were mostly more negative than the measured ones.", "threshold_shift_of_all_cells_V": {"mean": -1.679, "standard_error": 0.126, "cells": 123, "mean_from_the_stack_with_no_layer": -1.419}, "r2SCAN": {"vacuum_step_hafnia_less_silica_eV": 0.574, "slab_gap_eV": 3.417, "highest_filled_state_shares": {"Si": 0.0, "O": 0.96, "Hf": 0.04, "Cs": 0.0, "Ga": 0.0}, "lowest_empty_state_shares": {"Si": 0.01, "O": 0.52, "Hf": 0.36, "Cs": 0.08, "Ga": 0.04}, "threshold_shift_V": -1.946, "largest_force_left_eV_per_angstrom": 0.103, "dopants": {"Cs": {"effective_coordination_number": 5.99, "oxygen_bond_angstrom": 3.097, "share_of_its_oxygens_on_Si": 0.62, "share_of_its_oxygens_on_Hf": 0.41}, "Ga": {"effective_coordination_number": 3.92, "oxygen_bond_angstrom": 1.838, "share_of_its_oxygens_on_Si": 0.38, "share_of_its_oxygens_on_Hf": 0.62}}, "Si_O_Si_bridges": 45, "oxygens_on_one_Si": 6, "O_O_bonds": 0}, "structure_from_the_learned_potentials": {"cell_angstrom": [10.5, 10.5, 30.0], "elements": "Si Si Si O Si O Si O O O O Si Si Si Si O O Si O Si Si O O Si O Si O O Si O O Si O Si O Si Si O Si Si Si O O O O O O O O Si O O O O Si O O O O O O O O O O O O O O O O O O Hf Hf O O O O O O O O O Hf O O O O O O O O Hf O O O Hf O Hf O O Hf O Hf Hf Hf O O O Hf O O Hf Hf O O Hf O O Hf Hf O O O Hf Hf O O Hf Hf O Hf O O O O Hf Hf O O Hf O O O O O Cs Cs O O Cs Cs Ga Ga Cs O Cs", "tags": "10111100011101110101110110100110100001000111000001010100100100000101011121111211211122212221211122121122112222222211222211212111121121211212122111111111111111", "positions_angstrom": [[3.125, 6.804, 11.227], [4.583, 10.281, 6.201], [5.854, 5.876, 11.166], [9.188, 10.192, 12.208], [10.047, 8.867, 12.115], [8.285, 3.848, 10.177], [7.96, 3.932, 8.587], [3.571, 0.845, 5.443], [2.392, 4.998, 7.705], [1.614, 3.739, 12.988], [5.99, 6.751, 9.806], [8.378, 6.299, 13.152], [2.43, 1.911, 5.96], [2.994, 1.049, 11.524], [4.441, 3.24, 10.461], [3.13, 0.608, 9.947], [4.439, 0.126, 7.804], [1.715, 4.357, 11.525], [9.932, 1.533, 7.459], [9.374, 4.773, 10.93], [8.61, 1.122, 11.564], [0.945, 9.059, 12.956], [4.771, 2.489, 8.982], [2.579, 9.058, 12.925], [5.603, 4.301, 10.834], [3.667, 1.329, 8.606], [3.264, 6.532, 9.661], [2.744, 3.464, 5.532], [8.448, 7.494, 6.758], [8.111, 6.12, 14.687], [3.389, 10.457, 12.674], [3.612, 7.319, 6.488], [1.915, 5.963, 11.864], [7.721, 10.218, 6.019], [0.664, 5.128, 5.839], [2.115, 6.365, 8.536], [6.062, 6.389, 8.226], [9.457, 2.244, 12.402], [2.249, 4.91, 6.08], [8.604, 1.15, 8.313], [9.87, 1.815, 5.856], [2.957, 3.943, 10.518], [10.266, 8.499, 10.535], [8.982, 6.233, 10.241], [9.361, 3.34, 5.518], [0.924, 1.578, 5.391], [7.606, 2.42, 8.128], [9.434, 7.773, 8.036], [8.337, 8.736, 5.717], [9.921, 7.311, 9.501], [4.711, 6.505, 7.366], [4.238, 2.132, 11.651], [7.852, 10.403, 7.632], [7.066, 1.196, 11.825], [9.651, 4.77, 6.262], [9.295, 4.494, 7.834], [0.726, 6.44, 9.233], [6.132, 10.405, 5.674], [3.072, 6.178, 5.432], [9.234, 5.045, 12.521], [4.128, 8.732, 5.902], [7.008, 7.414, 7.452], [8.808, 6.131, 5.927], [6.715, 4.896, 8.216], [2.352, 7.602, 7.498], [9.219, 7.677, 12.858], [8.712, 0.802, 5.276], [2.93, 8.356, 11.495], [2.51, 1.845, 7.587], [8.912, 0.927, 9.89], [7.001, 6.249, 12.218], [0.358, 4.213, 10.656], [8.572, 1.611, 24.651], [3.406, 6.884, 20.582], [8.755, 10.282, 20.446], [2.515, 5.488, 19.257], [3.679, 3.272, 16.086], [8.541, 3.362, 22.696], [1.482, 1.391, 11.772], [1.676, 8.599, 17.083], [0.887, 8.597, 24.724], [9.995, 9.97, 18.94], [7.897, 7.048, 18.859], [4.57, 5.134, 21.057], [4.696, 5.099, 23.18], [8.575, 8.604, 24.66], [8.539, 10.35, 22.704], [7.045, 2.495, 19.817], [5.816, 3.353, 22.884], [3.326, 1.604, 24.662], [8.544, 6.861, 22.695], [4.634, 1.769, 21.024], [0.571, 6.856, 22.895], [8.608, 3.351, 20.512], [1.464, 2.711, 20.423], [1.866, 8.049, 20.046], [3.327, 8.594, 24.651], [7.285, 6.852, 24.277], [5.123, 9.028, 17.227], [9.952, 5.108, 23.182], [0.832, 1.914, 14.988], [3.202, 0.173, 15.87], [7.28, 3.357, 24.277], [3.292, 6.833, 22.702], [5.362, 3.482, 20.172], [1.423, 9.501, 18.77], [9.952, 8.602, 23.193], [3.286, 10.356, 22.706], [3.287, 3.344, 22.697], [3.325, 5.09, 24.657], [9.952, 1.605, 23.189], [0.885, 1.605, 24.719], [0.882, 5.105, 24.714], [7.283, 10.354, 24.285], [5.209, 9.182, 19.261], [3.445, 10.158, 19.309], [0.564, 3.355, 22.898], [2.036, 10.351, 24.294], [6.136, 8.6, 24.708], [0.565, 10.352, 22.911], [0.952, 4.175, 19.314], [3.528, 4.736, 17.524], [6.131, 5.104, 24.706], [9.476, 8.493, 21.067], [8.572, 5.112, 24.647], [2.958, 1.55, 19.924], [2.265, 1.852, 16.371], [9.554, 3.769, 18.832], [1.739, 1.058, 18.187], [2.035, 6.847, 24.287], [8.739, 6.667, 20.63], [4.909, 7.14, 19.111], [4.695, 1.604, 23.186], [10.039, 5.181, 20.925], [6.133, 1.61, 24.71], [9.482, 1.582, 21.021], [4.599, 8.49, 21.104], [4.703, 8.598, 23.184], [3.452, 8.655, 16.21], [5.811, 10.354, 22.9], [7.276, 5.118, 20.529], [2.036, 3.351, 24.285], [5.817, 6.849, 22.886], [5.553, 4.617, 18.279], [3.543, 6.434, 16.498], [4.513, 6.364, 11.933], [3.857, 2.934, 18.889], [6.046, 9.674, 10.257], [5.292, 5.235, 14.539], [6.998, 9.923, 19.661], [3.189, 8.301, 14.199], [1.014, 6.012, 14.846], [8.921, 3.403, 16.119], [0.605, 2.179, 13.188], [6.38, 6.046, 19.031], [5.611, 1.211, 14.247], [1.572, 3.841, 17.444], [8.412, 8.673, 16.468]]}, "structure_after_r2SCAN": {"cell_angstrom": [10.5, 10.5, 30.0], "elements": "Si Si Si O Si O Si O O O O Si Si Si Si O O Si O Si Si O O Si O Si O O Si O O Si O Si O Si Si O Si Si Si O O O O O O O O Si O O O O Si O O O O O O O O O O O O O O O O O O Hf Hf O O O O O O O O O Hf O O O O O O O O Hf O O O Hf O Hf O O Hf O Hf Hf Hf O O O Hf O O Hf Hf O O Hf O O Hf Hf O O O Hf Hf O O Hf Hf O Hf O O O O Hf Hf O O Hf O O O O O Cs Cs O O Cs Cs Ga Ga Cs O Cs", "tags": "10111100011101110101110110100110100001000111000001010100100100000101011121111211211122212221211122121122112222222211222211212111121121211212122111111111111111", "positions_angstrom": [[3.038, 6.812, 11.22], [4.583, 10.281, 6.201], [5.759, 5.903, 11.163], [8.942, 10.193, 12.188], [9.866, 8.905, 12.111], [8.23, 3.848, 10.179], [7.96, 3.932, 8.587], [3.571, 0.845, 5.443], [2.392, 4.998, 7.705], [1.544, 3.651, 12.926], [5.954, 6.755, 9.794], [8.265, 6.295, 13.139], [2.43, 1.911, 5.96], [2.907, 1.03, 11.476], [4.382, 3.226, 10.464], [3.124, 0.574, 9.915], [4.439, 0.126, 7.804], [1.659, 4.316, 11.488], [9.932, 1.533, 7.459], [9.322, 4.773, 10.927], [8.459, 1.154, 11.53], [0.769, 9.16, 12.909], [4.771, 2.489, 8.982], [2.391, 9.047, 12.844], [5.494, 4.328, 10.861], [3.667, 1.329, 8.606], [3.258, 6.49, 9.665], [2.744, 3.464, 5.532], [8.448, 7.494, 6.758], [7.949, 6.075, 14.655], [3.255, 10.422, 12.619], [3.612, 7.319, 6.488], [1.88, 5.905, 11.859], [7.721, 10.218, 6.019], [0.664, 5.128, 5.839], [2.115, 6.365, 8.536], [6.062, 6.389, 8.226], [9.349, 2.269, 12.297], [2.249, 4.91, 6.08], [8.604, 1.15, 8.313], [9.87, 1.815, 5.856], [2.886, 3.901, 10.463], [10.12, 8.536, 10.537], [8.956, 6.219, 10.203], [9.361, 3.34, 5.518], [0.924, 1.578, 5.391], [7.606, 2.42, 8.128], [9.434, 7.773, 8.036], [8.337, 8.736, 5.717], [9.897, 7.32, 9.51], [4.711, 6.505, 7.366], [4.14, 2.117, 11.648], [7.852, 10.403, 7.632], [6.914, 1.296, 11.768], [9.651, 4.77, 6.262], [9.295, 4.494, 7.834], [0.742, 6.503, 9.263], [6.132, 10.405, 5.674], [3.072, 6.178, 5.432], [9.168, 5.069, 12.508], [4.128, 8.732, 5.902], [7.008, 7.414, 7.452], [8.808, 6.131, 5.927], [6.715, 4.896, 8.216], [2.352, 7.602, 7.498], [9.09, 7.686, 12.859], [8.712, 0.802, 5.276], [2.692, 8.351, 11.396], [2.51, 1.845, 7.587], [8.849, 0.915, 9.886], [6.924, 6.249, 12.184], [0.298, 4.216, 10.616], [7.971, 1.403, 24.435], [2.835, 6.682, 20.372], [8.231, 10.073, 20.247], [1.952, 5.305, 19.022], [3.315, 3.116, 15.924], [7.94, 3.154, 22.48], [1.376, 1.355, 11.621], [1.238, 8.414, 16.846], [0.286, 8.389, 24.508], [9.482, 9.767, 18.734], [7.317, 6.873, 18.687], [3.999, 4.935, 20.832], [4.095, 4.891, 22.964], [7.974, 8.395, 24.444], [7.938, 10.142, 22.488], [6.502, 2.289, 19.588], [5.215, 3.145, 22.668], [2.725, 1.396, 24.447], [7.943, 6.653, 22.479], [4.09, 1.562, 20.818], [-0.03, 6.648, 22.679], [8.067, 3.138, 20.281], [0.891, 2.511, 20.181], [1.323, 7.864, 19.796], [2.726, 8.386, 24.435], [6.684, 6.644, 24.061], [4.737, 8.832, 17.065], [9.35, 4.899, 22.966], [0.556, 1.728, 14.806], [2.868, 0.012, 15.724], [6.679, 3.149, 24.061], [2.691, 6.625, 22.487], [4.831, 3.275, 19.994], [0.918, 9.315, 18.523], [9.351, 8.394, 22.978], [2.685, 10.148, 22.49], [2.686, 3.136, 22.481], [2.724, 4.882, 24.441], [9.351, 1.397, 22.973], [0.284, 1.397, 24.503], [0.281, 4.897, 24.499], [6.682, 10.146, 24.069], [4.69, 8.991, 19.106], [2.929, 9.966, 19.077], [-0.037, 3.147, 22.682], [1.435, 10.143, 24.078], [5.535, 8.392, 24.492], [-0.036, 10.144, 22.695], [0.408, 3.963, 19.06], [3.049, 4.573, 17.343], [5.53, 4.896, 24.49], [8.933, 8.281, 20.854], [7.971, 4.903, 24.431], [2.412, 1.356, 19.742], [1.916, 1.688, 16.241], [9.02, 3.519, 18.582], [1.236, 0.872, 17.982], [1.434, 6.639, 24.071], [8.182, 6.466, 20.435], [4.335, 6.952, 18.9], [4.094, 1.396, 22.97], [9.476, 4.971, 20.683], [5.532, 1.402, 24.494], [8.926, 1.381, 20.805], [4.035, 8.28, 20.895], [4.102, 8.39, 22.968], [3.072, 8.486, 16.073], [5.21, 10.146, 22.684], [6.715, 4.9, 20.33], [1.435, 3.143, 24.069], [5.216, 6.641, 22.67], [5.023, 4.427, 18.091], [3.148, 6.27, 16.301], [4.453, 6.477, 11.93], [3.314, 2.735, 18.701], [5.959, 9.656, 10.351], [5.12, 5.103, 14.549], [6.477, 9.725, 19.479], [2.99, 8.194, 14.05], [0.688, 5.952, 14.797], [8.642, 3.2, 15.821], [0.495, 2.113, 13.048], [5.81, 5.858, 18.871], [5.354, 1.082, 14.381], [1.098, 3.638, 17.199], [7.85, 8.586, 16.439]]}, "run_times": ["melt and quench of 2 cells with the learned potential PET-MAD, 64 runs (158 atoms): 3,193 to 6,081 s each on 4 vCPUs (AMD EPYC).", "r²SCAN relaxation, 125 runs (158 atoms): 126 to 1,366 s each on 16 vCPUs (AMD EPYC, Intel Xeon).", "HSE06 single point, 4 runs (158 atoms): 643 to 978 s each on 16 vCPUs (AMD EPYC, Intel Xeon)."]}